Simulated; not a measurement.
{"formula": "CrNiP", "space_group": "Pnma", "property": "orbital make-up of the electronic states", "method": {"name": "r²SCAN, with Löwdin's projections of the states", "program": "our DFT code", "known_error": "In our tests on 61 crystals, our DFT code and VASP agreed within 0.05 eV on a centre and 1 point on a share nine times in ten, but another choice of orbitals often changes a share by 10 to 60% of itself, and typically moves a centre by 0.1 eV, or by 0.3 for an early metal's d and 0.7 for a metal's p."}, "notes": ["Our DFT code projects the states on free atoms' orbitals, made orthogonal by Löwdin's method, and our own script averages over energy, so counts and shares are approximate.", "A shell's centre is the mean energy of the middle 80% of its filled states, over all its element's atoms, and its marks are the means around their 10% and 90% points. Its count includes its share of the bonds, so a formally empty shell has one too.", "Energies are from the Fermi level, and states are counted down to −12 eV, or −17 for Cr 3d and P 3p. A shell may have gaps between its marks, so its centre is a mean and needn't be a level. Weight in a distant band can pull a mark far out, and the centre too.", "Densities of states are of both spins, and are converged to about 5%, except beside narrow peaks and in dips. Those at the Fermi level are averaged over about 0.1 eV, so beside a steep edge they take in its tail.", "The rest of the states lies in shells that aren't named, such as most elements' outer s, or in no orbital, as between the atoms. Most metals' empty p shells aren't projected on, so their neighbours' counts and shares take in part of that weight.", "The remaining notes are on the crystal's structure and ground state.", "r²SCAN can give a metal moments that are too large, or that the real one lacks, and can choose the wrong order.", "r²SCAN's large moments on Cr made several metals' volumes over 5% too large in our tests."], "values": {"filled_shells": {"Cr 3d": {"electrons_per_atom": 5.1, "centre_eV": -2.32, "lower_mark_eV": -5.9, "upper_mark_eV": -0.7}, "Ni 3d": {"electrons_per_atom": 8.8, "centre_eV": -2.74, "lower_mark_eV": -5.0, "upper_mark_eV": -1.1}, "P 3p": {"electrons_per_atom": 3.9, "centre_eV": -5.5, "lower_mark_eV": -7.5, "upper_mark_eV": -2.2}}, "states_at_the_fermi_level_per_eV_per_atom": 0.15, "mean_states_per_eV_per_atom_in_ranges_from_the_fermi_level": {"−1.5 to 0 eV": 0.81, "−0.3 to 0 eV": 0.21, "0 to 0.3 eV": 0.13, "0 to 1.5 eV": 0.5}, "shares_at_the_fermi_level_percent": {"Cr 3d": 51, "Ni 3d": 21, "P 3p": 18, "the rest": 10}, "states_at_the_fermi_level_per_eV_per_atom_of_its_element": {"Cr 3d": 0.23, "Ni 3d": 0.093, "P 3p": 0.08}}, "structure": {"cell": {"a": 5.942, "b": 3.518, "c": 6.795}, "sites": [["Cr", "4c", 0.0319, 0.25, 0.1711], ["Ni", "4c", 0.138, 0.25, 0.5629], ["P", "4c", 0.2581, 0.25, 0.873]], "relaxed_in": "r²SCAN", "starting_structure": "a calculated one from the Materials Project"}, "ground_state": {"method": "r²SCAN", "program": "our DFT code", "energy_above_hull_meV_per_atom": 0, "magnetic_order": "ferromagnetic"}, "notes_on_the_results": {"notes": ["Within 1.5 eV of the Fermi level the density of states, per eV and atom and averaged over about 0.1 eV, is highest (1.33) at −0.90 eV. Within 1.5 eV of the Fermi level it is lowest (0.13) at +0.10 eV."]}, "run_times": {"this_property": ["Our DFT code, r²SCAN single point with density of states (12 atoms, 360 k-points, 2,090-point k-mesh for the density of states, spin-polarised): 49 s on 16 vCPUs (AMD EPYC)."]}}